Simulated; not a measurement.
{"formula": "YCu4Ag", "space_group": "F-43m", "property": "plasma frequency and Fermi velocity", "method": {"name": "r²SCAN", "program": "The DFT code and BoltzTraP2 26.3.1", "known_error": "In our tests on 28 metals, its plasma frequencies missed the measured ones by 13% in the median and were mostly too high, most of all in the magnets Fe and FeSn, at 1.7 and 2.6 times the measured."}, "notes": ["BoltzTraP2 interpolated the bands from 511 irreducible k-points. The sums over the Fermi surface are at 300 K, without spin–orbit coupling. The plasma frequency is Drude's, unscreened. All electrons are taken to have one mean free path λ, which isn't calculated. Correlations that make electrons heavier are left out."], "values": {"plasma_frequency_eV": 3.66, "rms_fermi_velocity_1e5_m_per_s": 3.47, "resistivity_times_mean_free_path_1e-16_ohm_m2": 15.1}, "structure": {"cell": {"a": 7.089}, "sites": [["Y", "4a", 0, 0, 0], ["Cu", "16e", 0.6238, 0.6238, 0.6238], ["Ag", "4c", 0.25, 0.25, 0.25]], "relaxed_in": "r²SCAN", "starting_structure": "a calculated one from the Open Quantum Materials Database"}, "ground_state": {"method": "r²SCAN", "program": "dft", "energy_above_hull_meV_per_atom": 0, "magnetic_order": "none"}, "notes_on_the_results": {"notes": ["On their own k-mesh, these sums have 0.63 states per eV and atom at the Fermi level."]}, "run_times": {"this_property": ["r²SCAN single point with band energies, 6 runs (6 atoms, 8×8×8 k-mesh): from 11 s (bands at 35 k-points) to 32 s (bands at 320 k-points) on 4 vCPUs (AMD EPYC), summing to 2.4 min.", "r²SCAN single point with band energies (6 atoms, 8×8×8 k-mesh, bands at 511 k-points): 12 s on 16 vCPUs (AMD EPYC).", "BoltzTraP2, band interpolation and Boltzmann transport, 4 runs (6 atoms, 4 bands): from 13 s (195 irreducible k-points) to 27 s (84 irreducible k-points) on 4 vCPUs (Intel Xeon), summing to 83 s.", "Together these used 18 vCPU-minutes."]}}